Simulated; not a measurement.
{"formula": "LaAu5S4", "space_group": "P-1", "property": "electric field gradients and quadrupole couplings", "method": {"name": "r²SCAN", "program": "dft", "known_error": "These runs use's own PAW data, which differ from the ground state's."}, "notes": ["The gradients are for atoms at rest. Vzz is the tensor's principal value of largest size. A coupling is the size of eQVzz/h, for the isotope's tabulated quadrupole moment Q (Stone, IAEA, INDC(NDS)-0833, 2021). A site's number counts its element's sites in the structure's order.", "Spin–orbit coupling is left out, which can move the gradients at and beside Au. In our tests it moved some heavy elements' by next to nothing, and Bi's in Bi₂Se₃ by over half.", "The remaining notes are on the crystal's structure and ground state.", "The gap in r²SCAN is typically 20 to 30% too narrow, by our tests.", "With spin–orbit coupling a gap in r²SCAN is usually too narrow, so it needn't be nearer the real one than the gap without."], "caution": "Some of these results are doubtful; see the notes after them.", "structure": {"cell": {"a": 4.51, "b": 7.112, "c": 7.604, "alpha": 74.98, "beta": 88.55, "gamma": 86.12}, "sites": [["La", "1a", 0, 0, 0], ["Au", "1b", 0, 0, 0.5], ["Au", "2i", 0.1697, 0.5159, 0.7952], ["Au", "2i", 0.4412, 0.2674, 0.5114], ["S", "2i", 0.1875, 0.2289, 0.2496], ["S", "2i", 0.4939, 0.2425, 0.8207]], "relaxed_in": "r²SCAN", "starting_structure": "a calculated one from the Alexandria database"}, "values": {"sites": {"La": {"Vzz_1e21_V_per_m2": -12.1, "asymmetry": 0.86, "isotope": "139La", "quadrupole_coupling_size_MHz": 60.4, "highest_NQR_line_MHz": 11.9}, "Au1": {"Vzz_1e21_V_per_m2": -39.0, "asymmetry": 0.28, "Vzz_axis": "towards a neighbouring S", "isotope": "197Au", "quadrupole_coupling_size_MHz": 516, "highest_NQR_line_MHz": 262}, "Au2": {"Vzz_1e21_V_per_m2": -45.6, "asymmetry": 0.09, "Vzz_axis": "towards a neighbouring S", "isotope": "197Au", "quadrupole_coupling_size_MHz": 603, "highest_NQR_line_MHz": 302}, "Au3": {"Vzz_1e21_V_per_m2": -33.6, "asymmetry": 0.47, "Vzz_axis": "towards a neighbouring S", "isotope": "197Au", "quadrupole_coupling_size_MHz": 445, "highest_NQR_line_MHz": 230}, "S1": {"Vzz_1e21_V_per_m2": 5.07, "asymmetry": 0.23, "isotope": "33S", "quadrupole_coupling_size_MHz": 8.52, "highest_NQR_line_MHz": 4.3}, "S2": {"Vzz_1e21_V_per_m2": -9.04, "asymmetry": 0.13, "isotope": "33S", "quadrupole_coupling_size_MHz": 15.2, "highest_NQR_line_MHz": 7.61}}}, "ground_state": {"method": "r²SCAN", "program": "dft", "energy_above_hull_meV_per_atom": 89, "magnetic_order": "none"}, "notes_on_the_results": {"notes": ["By Löwdin's projections in the DFT code, Au1's d orbitals hold 9.68 electrons, and dxy + dx²−y² − (dxz + dyz)/2 − dz² is +0.22, with z along the axis of Vzz; Au2's d orbitals hold 9.67 electrons, and dxy + dx²−y² − (dxz + dyz)/2 − dz² is +0.24, with z along the axis of Vzz; Au3's d orbitals hold 9.72 electrons, and dxy + dx²−y² − (dxz + dyz)/2 − dz² is +0.19, with z along the axis of Vzz. These counts move charge from anions to cations, so they compare only between sites with like neighbours, and to about 0.03 electron. A positive imbalance makes Vzz more positive, but uneven p orbitals, which aren't counted, often outweigh it.", "The gradient at Au1, Au2 and Au3 is less sure than the known error says. Those of linear gold(I) were 11 to 38% too small, and those of square-planar gold(III) up to 1.9 mm/s off, most of all where the measured one is near zero.", "Where the asymmetry is near 1, Vzz's sign and axis say little."]}, "run_times": {"this_property": ["r²SCAN single point with electric field gradients (10 atoms, 180 k-points): 60 s on 4 vCPUs (Intel Xeon).", "r²SCAN single point (10 atoms, 180 k-points): 13 s on 16 vCPUs (AMD EPYC).", "Together these used 7.5 vCPU-minutes."]}}